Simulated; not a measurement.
{"formula": "Cu12Sb4S13", "space_group": "I-43m", "property": "relaxed structure and ground state", "method": {"name": "RPBE", "program": "dft", "in_general": "The crystal is relaxed with density functional theory in a plane-wave PAW code, using RPBE, a GGA functional, with spin. DFT starts from a learned potential's guess (PET-MAD or PET-OMat) where that lies near the starting structure, and from the starting structure too where the guess goes far. A few collinear magnetic orders are tried wherever a moment survives, and the relaxation keeps the starting symmetry unless such an order lowers it. All this is at 0 K, for perfectly ordered crystals, without zero-point energy, spin–orbit coupling, a Hubbard U or long-range dispersion forces.", "caveats": ["The ground state's runs didn't search the filling of the open d or f shell, so a state of lower energy, perhaps with a gap, may have been missed."]}, "values": {"volume_Å3_per_atom": 20.21, "density_g_per_cm3": 4.72, "formation_energy_eV_per_atom": -0.184, "band_gap_eV": 0.0, "magnetic_order": "ferromagnetic", "net_spin_moment_μB_per_formula_unit": 1.73, "largest_atomic_spin_moment_μB": 0.13}, "structure": {"cell": {"a": 10.545}, "sites": [["Cu", "12d", 0.25, 0.5, 0], ["Cu", "12e", 0.2224, 0, 0], ["Sb", "8c", 0.2313, 0.2313, 0.2313], ["S", "2a", 0, 0, 0], ["S", "24g", 0.116, 0.116, 0.6352]], "relaxed_in": "RPBE", "starting_structure": "a measured one from the Crystallography Open Database", "before_relaxation": {"space_group": "I-43m", "cell": {"a": 10.329}, "sites": [["Cu", "12d", 0.25, 0.5, 0], ["Cu", "12e", 0.2178, 0, 0], ["Sb", "8c", 0.2313, 0.2313, 0.2313], ["S", "2a", 0, 0, 0], ["S", "24g", 0.116, 0.116, 0.6369]]}}, "measured": ["Measured at 295 K: a = 10.329 Å (Pfitzner et al., Acta Crystallographica B, 1997; COD 2101864). The relaxed volume is 6.4% larger. In the measured cell, the relaxed fractional coordinates put every atom within 0.05 Å of its measured place."], "notes_on_the_results": {"notes": ["Relaxed Cu₁₂Sb₄S₁₃: space group I-43m, 29 atoms in the primitive cell, 20.21 Å³ per atom, 4.72 g/cm³", "Neighbours: Cu1 has 4 S at 2.35 Å [CuS₄ tetrahedron]. Cu2 has 3 S (2 at 2.29 and 1 at 2.35 Å) [distorted CuS₃ trigonal plane]. Sb has 3 S at 2.49 Å [SbS₃ trigonal pyramid]. S1 has 6 Cu at 2.35 Å. S2 has 3 Cu (1 at 2.29 and 2 at 2.35 Å) and 1 Sb at 2.49 Å. The shortest Cu–Cu distance is 3.32 Å and Cu–Sb 3.45 Å.", "Formation energy: −0.184 eV per atom, from fcc Cu (space group Fm-3m), rhombohedral Sb (space group R-3m) and orthorhombic S₈ (space group Fddd).", "Magnetism: undecided, since the lowest states are too close to rank with confidence. One has no moments, and the results here are for another, which is ferromagnetic, with a net moment of 1.73 μB per formula unit (μ₀M = 0.034 T). The moments within atomic spheres, whose radii are about 0.4 of each atom's shortest bond and so grow with it, are Cu1 0.13, Cu2 0.04, S2 0.04 μB. DFT often gives a metal weak moments that the real one lacks, so these may not be real.", "This is the lowest state found from seven collinear starts. On the structure relaxed from parallel spins, rougher runs with fewer k-points give the states these energies in meV per magnetic atom: parallel, 0; no moments, +1.2. With the full k-points, and relaxed only where that promised a gain, the best other state lies 2.6 meV per magnetic atom higher. The atoms that count as magnetic here are half of the Cu.", "Band gap (RPBE): none, so it is a metal. Its Fermi level lies about 0.1 eV below a gap of about 1.1 eV, with 2 holes between them for every 29 atoms. The density of states at the Fermi level, averaged over about 0.1 eV, is 0.78 per eV per atom. Its spin polarisation is 37%, in favour of the minority spin. It is on the verge of being a half-metal, and isn't counted as one: the majority spin has a gap of 1.28 eV, with the Fermi level within 0.05 eV of its lower edge."]}, "run_times": {"this_calculation": ["RPBE single point, 6 runs (29 atoms): from 49 s (4×4×4 k-mesh, light settings) to 2.4 min (6×6×6 k-mesh) on 4 vCPUs, summing to 10 min.", "RPBE single point, 6 runs (spin-polarised): from 37 s (58 atoms, 32 k-points, light settings) to 3.2 min (29 atoms, 4×4×4 k-mesh, light settings) on 16 vCPUs (AMD EPYC), summing to 8.5 min.", "RPBE relaxation (29 atoms, 5×5×5 k-mesh, spin-polarised, 7 steps): 4.6 min on 16 vCPUs (AMD EPYC).", "RPBE single point with band energies, 3 runs (29 atoms, 6×6×6 k-mesh, spin-polarised): from 79 s (bands at 29 k-points) to 83 s (bands at 24 k-points) on 16 vCPUs (AMD EPYC), summing to 4.0 min.", "Together these used 5.2 vCPU-hours."]}}